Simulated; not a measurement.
{"formula": "TaNbW2B4", "space_group": "Pmm2", "property": "optical response and colour of a metal", "method": {"name": "r²SCAN", "program": "dft", "known_error": "In our tests on 21 metals, its reflectance near 633 nm missed the measured one by 4 percentage points in the median, but by 19 to 28 in copper, TiN and AuAl₂, and in an earlier test by 38 in VN."}, "notes": ["The spectrum is that of independent particles, without local fields or spin–orbit coupling. The free electrons' damping isn't calculated, but taken as 0.1 eV. The transitions between bands are smeared by 0.1 eV, and their lifetimes, which would smooth peaks and dips, are left out.", "A reflectance is a flat surface's at normal incidence, and the colour is that of its mirror reflection in daylight. They and ε are means over polarisations. The film is free-standing and has that mean ε, and the sunlight is AM1.5G. The sphere is far smaller than the wavelength, and a value for a range is a mean over photon energy.", "The lowest plasmon is taken as the first energy at which ε₁ rises through zero with an ε₂ under 2, or under 5 if that zero is sharp."], "structure": {"cell": {"a": 3.123, "b": 3.227, "c": 8.564}, "sites": [["Ta", "1a", 0, 0, 0], ["Nb", "1b", 0, 0.5, 0.5002], ["W", "1c", 0.5, 0, 0.2896], ["W", "1d", 0.5, 0.5, 0.7913], ["B", "1a", 0, 0, 0.7083], ["B", "1b", 0, 0.5, 0.2072], ["B", "1c", 0.5, 0, 0.5885], ["B", "1d", 0.5, 0.5, 0.0865]], "relaxed_in": "r²SCAN", "starting_structure": "a calculated one, made by putting other elements into a structure from the Materials Project or the Crystallography Open Database and relaxing it with the learned potential PET-OMat"}, "values": {"unscreened_plasma_energy_of_free_electrons_eV": 6.17, "least_unscreened_plasma_energy_over_polarisations_eV": 5.38, "polarisation_of_plasmon_and_onset": "along c", "lowest_plasmon_eV": null, "interband_onset_eV": null, "reflectance_percent": {"450 nm": 47, "550 nm": 53, "633 nm": 54, "650 nm": 56}, "permittivity_at_633_nm": {"ε1": -2.1, "ε2": 17}, "interband_ε2": {"0.5 eV": 39, "0.75 eV": 43, "1 eV": 35, "1.25 eV": 26, "1.5 eV": 26, "2 eV": 16, "3 eV": 15, "5 eV": 15}, "plasmonic_quality_−ε1/ε2_at_633_nm": 0.13, "colour_CIELAB": {"L*": 77, "a*": 0, "b*": 5, "C*": 5}, "sunlight_absorbed_by_an_opaque_piece_percent": 39, "daylight_through_a_10_nm_film_percent": 26, "width_of_hyperbolic_range_eV": 0.0, "absorption_of_a_small_sphere_in_water_um2_per_um3": {"400 to 700 nm": 15, "700 to 1350 nm": 4.7}, "mean_interband_ε2_from_800_to_2500_nm": 33}, "ground_state": {"method": "r²SCAN", "program": "dft", "energy_above_hull_meV_per_atom": 0, "magnetic_order": "none"}, "notes_on_the_results": {"notes": ["The free electrons' plasma energy is 6.17 eV (6.4 along a, 5.4 along b and 6.6 along c). The plasmon is given for light polarised along c, where the crystal conducts best. That polarisation's ε₁ first rises through zero at 2.24 eV, but with an ε₂ of 15 that is too damped to count as a plasmon. That polarisation has no plasmon up to 24 eV.", "Up to 8 eV, the mean ε₂ of the transitions between bands has a local peak of 15 at 4.8 eV. For light polarised along c, the ε₂ of the transitions between bands is already over 1 at 0.3 eV, the lowest energy that is looked at, so no onset is given.", "At 633 nm, by axis, ε is −8.7 + 19i along a, 5.6 + 17i along b and −3.4 + 14i along c. Depending on the polarisation, it reflects 63% along a, 47% along b and 53% along c, a contrast of 17 points by the unrounded values.", "The absorption of a small sphere of it in water has no strong, clear peak between 0.5 and 5 eV, but rises to 32 μm² per μm³ by 5 eV. The sphere's plasmon needs ε₁ near −3.5 and a small ε₂.", "From 1.79 eV to 3.09 eV, ε₁ is negative for one polarisation and positive for another, and that is the widest of several such stretches. But to count as hyperbolic it has to be larger in size than ε₂ in both, and no such range is 0.05 eV wide. Within that stretch it comes nearest at 2.02 eV, where ε is −7.9 + 18i along a, 7.8 + 17i along b and −1.9 + 15i along c."]}, "run_times": {"this_property": ["r²SCAN single point with independent-particle optics (8 atoms, 704 k-points, 50 empty bands): 25 min on 4 vCPUs (AMD EPYC)."]}}